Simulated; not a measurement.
{"formula": "ZrW2O8", "space_group": "P2_13", "property": "point defect", "of": {"defect": "O vacancy", "site": ["O", "4a", 0.484, 0.484, 0.484]}, "method": {"name": "DD-RSH-CAM supercell at one k-point, with the atoms held where r²SCAN left them after a search in PBEsol, and corrected for its size", "program": "VASP 6.6.1, with our DFT code for the band gap and the permittivities, and pydefect 0.10.1 for the correction", "known_error": "Seven anion vacancies' levels were 0.2 eV from measured ones on average."}, "notes": ["Each charge's spin was chosen at a k-point that splits degenerate levels, and in PBEsol unless another came close there, so a higher one may be the true one.", "The remaining notes are on the crystal's structure and ground state.", "In a wide-gap oxide of Ti, V, Nb, Ta, Mo or W, the gap in r²SCAN is typically 0 to 15% below the measured edge of absorption, by our tests."], "caution": "Some of these results are doubtful; see the notes after them.", "values": {"host_band_gap_eV": 7.2, "stable_charges": [2, 1, 0], "further_charges_may_be_stable": true, "transition_levels": [{"charges": "+2/+1", "above_valence_band_eV": 4.77, "below_conduction_band_eV": 2.43}, {"charges": "+1/0", "above_valence_band_eV": 5.45, "below_conduction_band_eV": 1.75}]}, "structure": {"cell": {"a": 9.21}, "sites": [["Zr", "4a", 0.2516, 0.2516, 0.2516], ["W", "4a", 0.5914, 0.5914, 0.5914], ["W", "4a", 0.8497, 0.8497, 0.8497], ["O", "4a", 0.484, 0.484, 0.484], ["O", "4a", 0.7409, 0.7409, 0.7409], ["O", "12b", 0.036, 0.8064, 0.8166], ["O", "12b", 0.0442, 0.3036, 0.188]], "relaxed_in": "r²SCAN", "starting_structure": "a measured one from the Crystallography Open Database"}, "ground_state": {"method": "r²SCAN", "program": "our DFT code", "energy_above_hull_meV_per_atom": 47, "magnetic_order": "none"}, "notes_on_the_results": {"notes": ["Charges from +2 to 0 were calculated, in a supercell of 88 atoms whose images lie 13.0 Å apart. There, at one mean-value k-point, away from Γ, VASP relaxed seven defect structures with PBEsol, and then, with r²SCAN, the best at each charge that the defect held. A relaxation stops, often at its first step in the second functional, once it is predicted to gain under 4 meV more in the first or 8 meV in the second, and that gain is counted. One that runs out of steps may have up to 50 meV left. The size correction (after Kumagai and Oba) uses a static permittivity of 11.5. Of three sites it is on the one that is lowest at a charge of +2, by 0.10 and 2.76 eV in PBEsol. Its other charges were started only there, and on another site its levels may differ. Of the four sites that O has, only three were calculated.", "VASP then ran DD-RSH-CAM on four of the defect's structures and on the perfect cell, with the atoms held. Those are the states that were stable in r²SCAN or might become so, and the hybrid hasn't tested any other charge. The valence-band top is the perfect cell's highest level, moved by r²SCAN's step from its k-point to the true top, and the gap of 7.2 eV is DD-RSH-CAM's by our DFT code. These values leave out spin–orbit coupling, which narrows the ground state's gap by 0.04 eV. DD-RSH-CAM's share of exact exchange falls from 100% at short range to 30% at long range, which is the inverse of the crystal's electronic permittivity, and is half way between at 0.4 Å. Where a band edge is made of d levels whose shell isn't full, DD-RSH-CAM's gap can be far too wide: by 1 to 3 eV in the monoxides from MnO to NiO (Liu et al., 2020, J. Phys.: Condens. Matter 32, 015502). In our tests it is 0.7 eV too wide in TiO₂, whose shell is empty, and in LiCoO₂, whose cobalt has no moment, it is 6.5 eV where HSE06 gives 4.2.", "As the Fermi level rises through the gap, the defect's charge goes from +2 to +1, then 0. (+2/+1) lies 4.77 eV above the valence-band top and 2.43 eV below the conduction-band bottom. (+1/0) lies 5.45 eV above the valence-band top and 1.75 eV below the conduction-band bottom. No negative state was found to be stable in the gap.", "Counting from the valence-band top, the study from r²SCAN's energies, in HSE06's gap of 5.2 eV, has (+2/+1) at 3.32 eV; (+1/0) unsettled at 4.60 eV. That puts (+2/+1) 1.86 eV below HSE06's conduction-band bottom. That study's energy at a charge of +1 isn't plain r²SCAN's, whose self-interaction tends to spread a carrier. The trapped electron's energy is taken from its orbital, as calculated in the same structure without that carrier.", "At a charge of +2, its nearest W (at first 1.71 Å away) moves about 0.65 Å outwards. At a charge of +1, with one unpaired electron and 73% of the atoms' spin on one W, its nearest W (at first 1.71 Å away) moves about 0.65 Å outwards. At a charge of 0, with two unpaired electrons and 82% of the atoms' spin on two W, its nearest W (at first 1.71 Å away) moves about 0.7 Å outwards.", "At a charge of 0, DD-RSH-CAM leaves a force of 1.9 eV/Å, net of any in the perfect cell, on an atom, so that state might gain up to some tenths of an eV by relaxing. With self-interaction taken out, the study in r²SCAN traps an electron 1.86 eV from the conduction-band bottom, at a charge of +1. Methods can differ by half an eV or more on such a carrier, even on one structure.", "No run was made at a negative charge, since the search stops where PBEsol shows no level of the defect's own for more electrons, so such a state isn't ruled out.", "The remaining notes are on the crystal's structure and ground state.", "Another structure of this formula, one built by analogy with a form of ZrMo₂O₈, in space group C2/m, lies 5 meV per atom below the crystal."]}, "run_times": {"this_property": ["Our DFT code, r²SCAN DFPT permittivity and Born charges with their ground state (44 atoms, 3×3×3 k-mesh, further k-points of its own for the field's response): 39 s on 16 vCPUs (AMD EPYC).", "Our DFT code, RPA@r²SCAN dielectric matrix at one q-point with its ground state (44 atoms, 1 k-point, 3,258 empty bands, 100 eV screening cutoff): 86 s on 16 vCPUs (AMD EPYC).", "Our DFT code, DD-RSH-CAM single point (44 atoms, 2×2×2 k-mesh): 2.2 min on 16 vCPUs (AMD EPYC).", "Our DFT code, DD-RSH-CAM's screened stand-in single point with band energies (44 atoms, 2×2×2 k-mesh, bands at 1 k-point): 2.8 min on 16 vCPUs (AMD EPYC).", "Our DFT code, HSE06 single point with band energies (44 atoms, 2×2×2 k-mesh, bands at 1 k-point): 3.4 min on 16 vCPUs (AMD EPYC).", "Our DFT code, r²SCAN single point with band energies (44 atoms, 32 k-points, bands at 4 k-points): 14 s on 16 vCPUs (AMD EPYC).", "Our DFT code, r²SCAN DFPT Γ-point phonons, permittivity and Born charges with their ground state (44 atoms, 3×3×3 k-mesh, further k-points of its own for the field's response): 4.0 min on 16 vCPUs (AMD EPYC).", "pydefect, finite-size charge corrections, 13 runs: 2 to 4 s each on 4 vCPUs, summing to 33 s.", "Its runs, timed or not, include those on the perfect crystal, and the semilocal search for the defect's structures."]}}